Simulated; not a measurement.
{"formula": "BiAlTe3", "space_group": "P2_1/m", "property": "relaxed structure and formation energy", "method": {"name": "r²SCAN+rVV10", "program": "dft"}, "notes": ["A learned potential took the relaxation's first steps, and DFT finished it. No distortion of lower symmetry was looked for, except any that an order of spins or orbitals brings, so the crystal may be unstable against one.", "The values with spin–orbit coupling rest on a further run, with no atom moved. All the others leave it out. In our tests on four compounds of Pb, formation energies lay 0.12 eV per atom below measured enthalpies on average without the coupling, and 0.03 below with it.", "The hull is built from a list of measured and predicted phases of these elements, in the same method. Most of those were relaxed by a learned potential and then loosely by DFT, which in a few left the potential's cell as it was.", "Without spin–orbit coupling, which lowers free atoms of Tl, Pb, Bi and Po, the cohesive energy is too high.", "A label such as Te1 counts that element's sites, in the structure's order.", "The formation energy is relative to rhombohedral Bi, fcc Al and trigonal Te.", "Our list of phases has no other structure of this formula, so none was compared.", "Its two gaps alone don't show whether spin–orbit coupling has inverted the bands.", "Without spin–orbit coupling, the gap in r²SCAN+rVV10 of a compound of Pb, Bi or Po can be far wider than the real one, as it is in PbTe and Bi₂Te₃.", "With spin–orbit coupling a gap in r²SCAN+rVV10 is usually too narrow, unless the bands are inverted, so it needn't be nearer the real one than the gap without."], "caution": "Some of these results are doubtful; see the notes after them.", "values": {"formation_energy_eV_per_atom": -0.298, "energy_above_hull_meV_per_atom": 99, "cohesive_energy_eV_per_atom": 3.06, "band_gap_eV": 0.4, "gap_is_direct": false, "least_direct_gap_eV": 0.42, "density_g_per_cm3": 5.61, "volume_Å3_per_atom": 36.64, "magnetic_order": "none", "formation_energy_with_spin_orbit_eV_per_atom": -0.253, "band_gap_with_spin_orbit_eV": 0.09, "least_direct_gap_with_spin_orbit_eV": 0.12, "dimensions_of_bonding": 3, "is_polar": false, "nearest_neighbours_Å": {"Al–Te": 2.54, "Bi–Te": 3.03}, "neighbours": {"Bi": "6 Te at 3.03 to 3.39 Å [BiTe₆ trigonal prism]", "Al": "4 Te (1 at 2.54, 2 at 2.68 and 1 at 2.69 Å) [AlTe₄ tetrahedron, angles 101 to 116°]", "Te1": "3 Bi (2 at 3.03 and 1 at 3.11 Å)", "Te2": "1 Al at 2.54 Å and 3 Bi (2 at 3.24 and 1 at 3.39 Å)", "Te3": "3 Al (2 at 2.68 and 1 at 2.69 Å)"}, "shortest_distances_of_other_pairs_Å": {"Al–Al": 3.36}, "lowest_mixture_of_other_formulas": [{"formula": "Al2Te3", "space_group": "P2_1/c", "share_of_atoms": 0.5, "formation_energy_eV_per_atom": -0.526, "structure_is_from": "the Materials Project"}, {"formula": "Bi2Te3", "space_group": "R-3m", "share_of_atoms": 0.5, "formation_energy_eV_per_atom": -0.268, "structure_is_from": "the Materials Project"}], "energy_above_that_mixture_meV_per_atom": 99}, "structure": {"cell": {"a": 8.189, "b": 4.144, "c": 10.801, "beta": 91.36}, "sites": [["Bi", "2e", 0.2114, 0.25, 0.0672], ["Al", "2e", 0.4517, 0.25, 0.6162], ["Te", "2e", 0.0098, 0.25, 0.8193], ["Te", "2e", 0.5026, 0.25, 0.8487], ["Te", "2e", 0.7193, 0.25, 0.4773]], "relaxed_in": "r²SCAN+rVV10", "before_relaxation": {"source": "a calculated one from the Alexandria database", "space_group": "P2_1/m", "cell": {"a": 8.403, "b": 4.21, "c": 10.994, "beta": 91.65}, "sites": [["Bi", "2e", 0.2123, 0.25, 0.0649], ["Al", "2e", 0.4575, 0.25, 0.6181], ["Te", "2e", 0.004, 0.25, 0.824], ["Te", "2e", 0.5065, 0.25, 0.8502], ["Te", "2e", 0.7114, 0.25, 0.473]]}}, "notes_on_the_results": {"notes": ["With a gap as narrow as this crystal's, r²SCAN+rVV10 can put the wrong valley lowest, as it does in Ge.", "Through its 6 Te, Bi shares edges with 6 Bi, and corners with 3 Al. Through its 4 Te, Al shares edges with 2 Al, and corners with 3 Bi and 2 Al (Al–Te–Al 101°).", "No moments survive from a start with parallel spins.", "The band gap is indirect, from the zone-boundary point k = (0, 0, 0.5) to a point near k = (0.01, 0, −0.21). At their nearest, the two edges' k-points lie 0.17 Å⁻¹ apart. The least direct gap lies at a point near k = (0.01, 0, −0.25). Here k is in the reciprocal axes of the conventional cell."], "on_the_method": {"known_error": "On compounds with a large volume per atom in our tests, it missed measured formation enthalpies by 0.06 eV per atom and volumes by 1.7% on average. Its competing phases and elements may have used any of our builds. Put on one zero, their energies agreed within 0.13 meV per atom in nine of ten, but about one magnetic run in fifty ended in another state."}}, "run_times": {"relaxation_and_ground_state": ["The learned potential PET-MAD, first guess at the structure, which DFT may not use (10 atoms): 11 s on 4 vCPUs (Intel Xeon).", "r²SCAN+rVV10 single point, 2 runs (10 atoms): 9 s (36 k-points) and 14 s (30 k-points, spin-polarised) on 4 vCPUs (AMD EPYC).", "r²SCAN+rVV10 relaxation, 2 runs (10 atoms): 11 s (120 k-points, 2 steps) and 17 s (48 k-points, 11 steps) on 16 vCPUs (AMD EPYC).", "r²SCAN+rVV10 single point with band energies, 2 runs (10 atoms, 72 k-points): 9 s (bands at 16 k-points) and 14 s (bands at 118 k-points) on 16 vCPUs (AMD EPYC).", "r²SCAN+rVV10+SOC single point with band energies, 2 runs (10 atoms, 36 k-points): 13 s (bands at 15 k-points) and 14 s (with a search for the band edges over many further k-points) on 16 vCPUs (AMD EPYC).", "Together these used 23 vCPU-minutes."]}}